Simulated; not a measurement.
{"formula": "BaSbAsO6", "space_group": "P312", "property": "infrared spectrum", "method": {"name": "r²SCAN, from the harmonic vibrations at Γ and the Born charges", "program": "dft", "known_error": "In our tests of r²SCAN on 200 measured infrared and Raman lines of 41 crystals, half of the frequencies were within 1.6% and nine in ten within 7%, soft ones worst, but no intensity was compared with a measurement."}, "notes": ["By symmetry, the optical modes are 3A1, seen in Raman spectra alone; 5A2, seen in infrared spectra alone; and 8E, seen in both Raman and infrared spectra.", "Only a few kinds of bond are examined in naming a mode's motion, so it may also stretch others.", "The lines are at their harmonic, transverse frequencies. Stability away from Γ wasn't calculated. Intensities are areas, averaged over directions and for a mole of the formula as it's written. A relative one has the largest as 100, and is null where symmetry forbids the line. Brackets give the direction of the field that is absorbed. Only the main shares of the kinetic energy are given.", "The values leave out spin–orbit coupling.", "The remaining notes are on the crystal's structure and ground state.", "The gap in r²SCAN is typically 20 to 30% too narrow, by our tests."], "values": {"infrared_active_lines": 13, "strongest_line_cm-1": 513, "its_intensity_km_per_mol": 2150, "total_intensity_km_per_mol": 5647, "highest_polar_longitudinal_frequency_cm-1": 721, "lines": [{"frequency_cm-1": 94, "symmetry": "E (⊥ c)", "relative_intensity": 6, "raman_active": true, "kinetic_energy": "Ba 68%"}, {"frequency_cm-1": 125, "symmetry": "A2 (∥ c)", "relative_intensity": 7, "raman_active": false, "kinetic_energy": "Ba 60%, O 26%"}, {"frequency_cm-1": 173, "symmetry": "A2 (∥ c)", "relative_intensity": 0, "raman_active": false, "kinetic_energy": "Sb 52%, As 35%"}, {"frequency_cm-1": 223, "symmetry": "E (⊥ c)", "relative_intensity": 3, "raman_active": true, "kinetic_energy": "O 98%"}, {"frequency_cm-1": 293, "symmetry": "A2 (∥ c)", "relative_intensity": 0, "raman_active": false, "kinetic_energy": "O 80%"}, {"frequency_cm-1": 309, "symmetry": "A1", "relative_intensity": null, "raman_active": true, "kinetic_energy": "O 100%"}, {"frequency_cm-1": 314, "symmetry": "E (⊥ c)", "relative_intensity": 41, "raman_active": true, "kinetic_energy": "O 70%, Sb 30%"}, {"frequency_cm-1": 372, "symmetry": "E (⊥ c)", "relative_intensity": 15, "raman_active": true, "kinetic_energy": "As 63%, O 18%, Sb 18%"}, {"frequency_cm-1": 469, "symmetry": "E (⊥ c)", "relative_intensity": 36, "raman_active": true, "kinetic_energy": "O 95%", "motion": "stretches As–O"}, {"frequency_cm-1": 513, "symmetry": "E (⊥ c)", "relative_intensity": 100, "raman_active": true, "kinetic_energy": "O 88%", "motion": "stretches As–O"}, {"frequency_cm-1": 562, "symmetry": "E (⊥ c)", "relative_intensity": 2, "raman_active": true, "kinetic_energy": "O 100%"}, {"frequency_cm-1": 588, "symmetry": "A2 (∥ c)", "relative_intensity": 33, "raman_active": false, "kinetic_energy": "O 76%, As 20%", "motion": "stretches As–O"}, {"frequency_cm-1": 644, "symmetry": "A2 (∥ c)", "relative_intensity": 17, "raman_active": false, "kinetic_energy": "O 86%"}, {"frequency_cm-1": 673, "symmetry": "A1", "relative_intensity": null, "raman_active": true, "kinetic_energy": "O 100%", "motion": "stretches As–O"}, {"frequency_cm-1": 700, "symmetry": "A1", "relative_intensity": null, "raman_active": true, "kinetic_energy": "O 100%"}, {"frequency_cm-1": 701, "symmetry": "E (⊥ c)", "relative_intensity": 2, "raman_active": true, "kinetic_energy": "O 97%"}]}, "structure": {"cell": {"a": 5.118, "c": 5.831}, "sites": [["Ba", "1a", 0, 0, 0], ["Sb", "1d", "1/3", "2/3", 0.5], ["As", "1f", "2/3", "1/3", 0.5], ["O", "6l", 0.3955, 0.0203, 0.3153]], "relaxed_in": "r²SCAN", "starting_structure": "a calculated one from the Alexandria database"}, "ground_state": {"method": "r²SCAN", "program": "dft", "energy_above_hull_meV_per_atom": 17, "magnetic_order": "none"}, "notes_on_the_results": {"notes": ["The Born charges, as means over directions and each element's atoms, are 2.85 for Ba, 4.24 for Sb, 4.28 for As and −1.89 for O. A line's dipole needn't follow from the mean Born charges, since their principal values run from 2.46 to 3.64 for Ba, from 2.82 to 4.94 for Sb, from 2.95 to 4.94 for As and from −2.51 to −1.18 for O."]}, "run_times": {"this_property": ["r²SCAN DFPT Γ-point phonons, permittivity and Born charges with their ground state (9 atoms, 81 k-points, further k-points of its own for the field's response): 22 s on 16 vCPUs (AMD EPYC)."]}}